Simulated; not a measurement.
{"formula": "ZnF2", "space_group": "P4_2/mnm", "property": "the elastic constants, and the bulk, shear and Young's moduli", "method": {"name": "small strains, starting from the crystal as relaxed in RPBE", "program": "our DFT code", "run_in": "RPBE", "as_run": ["Our DFT code strained the relaxed crystal, in RPBE."], "by_quantity": ["bulk modulus: RPBE, Hill's mean"], "in_general": "The cell is strained slightly along each independent direction, its atoms are relaxed, and the elastic constants are read from the stresses, in the ground state's own method and magnetic order. The moduli are Hill's means for a dense polycrystal at 0 K. They say how a perfect crystal gives at first, and nothing of when it yields or breaks. Our DFT code, VASP or ABINIT gives the forces and stresses, and our own scripts fit the constants to them. Outside our DFT code they also relax the atoms, and they correct VASP's stress for its cutoff."}, "notes": ["Our DFT code strained the relaxed crystal, in RPBE."], "values": {"bulk_modulus_in_GPa": 78, "shear_modulus_in_GPa": 31, "Young's_modulus_in_GPa": 82}, "structure": {"cell": {"a": 4.898, "c": 3.206}, "sites": [["Zn", "2a", 0, 0, 0], ["F", "4f", 0.3058, 0.3058, 0]], "relaxed_in": "RPBE", "starting_structure": "a measured one from the Crystallography Open Database"}, "notes_on_the_results": {"notes": ["Elastic constants in GPa (atoms relaxed under strains of about 1%, x along a and y in the plane of a and b): C₁₁ = 91.0, C₁₂ = 58.0, C₁₃ = 69.2, C₃₃ = 164, C₄₄ = 28.3, C₆₆ = 62.6.", "A polycrystal, by Hill's mean: bulk modulus 78.2 GPa, shear modulus 30.8 GPa, Young's modulus 81.6 GPa, Poisson's ratio 0.33."]}, "run_times": {"this_calculation": ["Our DFT code, RPBE relaxation in a fixed cell for the elastic constants, 4 runs (6 atoms, 216 k-points): from 7 s to 21 s (both of those: 3 steps) on 4 vCPUs (Intel Xeon), summing to 57 s."]}}